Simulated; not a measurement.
{"material": "amorphous Si₇₃Ta₂₇ oxide", "family": "silicate, aluminate and oxynitride glasses", "design": {"Al": 0, "Mg": 0, "Sr": 0, "La": 0, "Y": 0, "Sc": 0, "Ta": 27, "Ti": 0, "nitrogen": 0}, "nominal_atomic_percent": {"Si": 23.29, "Ta": 8.61, "O": 68.1}, "method": "A learned potential (a NEP fitted to r²SCAN) cooled 16 melts of about 398 atoms from 3903 K at 7 K/ps in LAMMPS. Anions were kept from pairing in the melts, and any percentage of N in the name is of the anions. The densities and neighbours are the potential's, at 300 K, over the 16 that stayed amorphous. The mean coordination counts the anions around a cation, which lie within 2.1 Å of Si and 2.6 Å of Ta. The neighbours are counted in the same way. The rest are means over small cells, which the potential quenched faster. r²SCAN in the DFT code relaxed the atoms without spin, in a cell whose volume the potential had set, and HSE06 was run on the result. A gap lies between a cell's highest filled and lowest empty levels at Γ, so tail and defect states count. The formation energy is from the elements' crystals and O₂ and N₂ molecules, with no correction. The quench is many orders of magnitude faster than any real melt's, and the glass has no hydrogen or pores, so a deposited film may be denser or lighter. This composition may crystallise or unmix when it is really melted.", "check_against_measurements": {"summary": "This method's density was compared with 56 measurements on bulk silicate, aluminate and oxynitride glasses, of which 23 were new after the potential's last refit. It was 4% low on average and 11% low at worst, in the only glass with Ta, and a change between two glasses was off by 3.7% (root mean square). Only one glass had Ti, and every one with nitrogen also had Mg, Sr, Sc, Y or La. The number density is the same quantity over the known mean mass, so it has the same errors. No deposited film was compared, and nor was any gap, formation energy or coordination number.", "properties": {"density": {"bar": "met", "least_change_taken_as_resolved": "8%"}, "number density": {"bar": "met", "least_change_taken_as_resolved": "8%"}}}, "density_g_per_cm3": {"mean": 3.506, "standard_error": 0.014}, "atoms_per_nm3": {"mean": 63.997, "standard_error": 0.274}, "mean_coordination": {"mean": 4.31, "standard_error": 0.006}, "formation_energy_ev_per_atom": {"mean": -2.913, "standard_error": 0.003}, "r2scan_gap_ev": {"mean": 3.904, "standard_error": 0.141}, "hse06_gap_ev": {"mean": 5.049, "standard_error": 0.151}, "each_glass_density_g_per_cm3": [3.374, 3.564, 3.555, 3.544, 3.496, 3.583, 3.597, 3.445, 3.481, 3.449, 3.476, 3.469, 3.491, 3.532, 3.506, 3.533], "neighbours": {"Si": {"O": {"number": 4.001, "distance_angstrom": 1.625}}, "Ta": {"O": {"number": 5.148, "distance_angstrom": 1.949}}}, "small_cells": {"asked": 6, "relaxed": 6, "with_hse06": 6, "whose_relaxation_ended_early": 0, "with_crystalline_order": 0}, "run_times": ["a learned potential's quench at 7 K/ps in LAMMPS, 4 melts to a run, 4 runs (398 atoms): 2,898 to 3,028 s each on 4 vCPUs (Intel Xeon).", "a learned potential's quench of 6 small cells in LAMMPS (78 atoms): 227 s on 4 vCPUs (AMD EPYC).", "r²SCAN relaxation, 6 runs (78 to 82 atoms): 28 to 117 s each on 16 vCPUs (AMD EPYC, Intel Xeon).", "r²SCAN single point, 6 runs (78 to 82 atoms): 6 to 15 s each on 16 vCPUs (AMD EPYC, Intel Xeon).", "HSE06 single point, 6 runs (78 to 82 atoms): 13 to 42 s each on 16 vCPUs (AMD EPYC, Intel Xeon)."]}